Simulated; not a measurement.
{"formula": "PaOsSn", "space_group": "P-62m", "property": "orbital make-up of the electronic states", "method": {"name": "r²SCAN, with Löwdin's projections of the states", "program": "our DFT code", "known_error": "In our tests on 61 crystals, our DFT code and VASP agreed within 0.05 eV on a centre and 1 point on a share nine times in ten, but another choice of orbitals often changes a share by 10 to 60% of itself, and typically moves a centre by 0.1 eV, or by 0.3 for an early metal's d and 0.7 for a metal's p."}, "notes": ["Our DFT code projects the states on free atoms' orbitals, made orthogonal by Löwdin's method, and our own script averages over energy, so counts and shares are approximate.", "A shell's centre is the mean energy of the middle 80% of its filled states, over all its element's atoms, and its marks are the means around their 10% and 90% points. Its count includes its share of the bonds, so a formally empty shell has one too.", "Energies are from the Fermi level, and states are counted down to −12 eV, or −17 for Pa 6d, Sn 5s and Sn 5p. A shell may have gaps between its marks, so its centre is a mean and needn't be a level. Weight in a distant band can pull a mark far out, and the centre too.", "In reality the 5f states of Pa are much changed by spin–orbit coupling and by correlation, which are left out, so their figures are only a rough guide.", "Densities of states are of both spins, and are converged to about 5%, except beside narrow peaks and in dips. Those at the Fermi level are averaged over about 0.1 eV, so beside a steep edge they take in its tail.", "The rest of the states lies in shells that aren't named, such as most elements' outer s, or in no orbital, as between the atoms. Most metals' empty p shells aren't projected on, so their neighbours' counts and shares take in part of that weight.", "The d shell of Pa is wide enough to take in part of the neighbours' states, so its weight in the filled states and at the Fermi level can be too high.", "These states are calculated without spin–orbit coupling, which would split Os 5d and Sn 5p.", "The remaining notes are on the crystal's structure and ground state.", "Few compounds of Pa have been made, so a missing competing phase is likelier than usual.", "DFT can miss strong correlation in the 5f bands of protactinium, so the real states at the Fermi level may be quite different."], "values": {"filled_shells": {"Pa 6d": {"electrons_per_atom": 3.1, "centre_eV": -3.16, "lower_mark_eV": -6.9, "upper_mark_eV": -0.9}, "Pa 5f": {"electrons_per_atom": 1.6, "centre_eV": -1.64, "lower_mark_eV": -3.5, "upper_mark_eV": -0.4}, "Os 5d": {"electrons_per_atom": 7.0, "centre_eV": -2.67, "lower_mark_eV": -4.4, "upper_mark_eV": -1.2}, "Sn 5s": {"electrons_per_atom": 1.2, "centre_eV": -8.33, "lower_mark_eV": -10.1, "upper_mark_eV": -3.9}, "Sn 5p": {"electrons_per_atom": 2.5, "centre_eV": -3.57, "lower_mark_eV": -6.1, "upper_mark_eV": -1.0}}, "states_at_the_fermi_level_per_eV_per_atom": 0.37, "mean_states_per_eV_per_atom_in_ranges_from_the_fermi_level": {"−1.5 to 0 eV": 0.71, "−0.3 to 0 eV": 0.2, "0 to 0.3 eV": 1.58, "0 to 1.5 eV": 2.73}, "shares_at_the_fermi_level_percent": {"Pa 5f": 58, "Pa 6d": 22, "Os 5d": 9, "Sn 5p": 4, "Sn 5s": 1, "the rest": 6}, "states_at_the_fermi_level_per_eV_per_atom_of_its_element": {"Pa 6d": 0.25, "Pa 5f": 0.63, "Os 5d": 0.098, "Sn 5s": 0.01, "Sn 5p": 0.047}}, "structure": {"cell": {"a": 7.398, "c": 4.014}, "sites": [["Pa", "3f", 0.411, 0, 0], ["Os", "1a", 0, 0, 0], ["Os", "2d", "1/3", "2/3", 0.5], ["Sn", "3g", 0.7469, 0, 0.5]], "relaxed_in": "r²SCAN", "starting_structure": "a calculated one from the Alexandria database"}, "ground_state": {"method": "r²SCAN", "program": "our DFT code", "energy_above_hull_meV_per_atom": 0, "magnetic_order": "none"}, "notes_on_the_results": {"notes": ["Within 1.5 eV of the Fermi level the density of states, per eV and atom and averaged over about 0.1 eV, is highest (4.41) at +1.00 eV. It stays above half of that from +0.23 to +1.33 eV. Within 1.5 eV of the Fermi level it is lowest (0.19) at −0.15 eV.", "The remaining notes are on the crystal's structure and ground state.", "Spin–orbit coupling takes the ground state's density of states at the Fermi level from 0.37 to 0.45 per eV per atom."]}, "run_times": {"this_property": ["Our DFT code, r²SCAN single point with density of states (9 atoms, 324 k-points, 1,600-point k-mesh for the density of states): 2.5 min on 4 vCPUs (Intel Xeon)."]}}